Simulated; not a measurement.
{"formula": "Hf4Al3C6", "space_group": "P6_3/mmc", "property": "electric field gradients and quadrupole couplings", "method": {"name": "r²SCAN", "program": "dft", "known_error": "In our tests on 74 crystals, 83 quadrupole couplings of various elements lay typically 10% from the measured ones, and within 25% four times in five, though small ones can be far off."}, "notes": ["The gradients are for atoms at rest. Vzz is the tensor's principal value of largest size. A coupling is the size of eQVzz/h, for the isotope's tabulated quadrupole moment Q (Stone, IAEA, INDC(NDS)-0833, 2021). A site's number counts its element's sites in the structure's order.", "Spin–orbit coupling is left out, which can move the gradients at and beside Hf. In our tests it moved some heavy elements' by next to nothing, and Bi's in Bi₂Se₃ by over half."], "values": {"sites": {"Hf1": {"Vzz_1e21_V_per_m2": 2.48, "asymmetry": 0.0, "isotope": "177Hf", "quadrupole_coupling_size_MHz": 202, "highest_NQR_line_MHz": 43.3}, "Hf2": {"Vzz_1e21_V_per_m2": 0.61, "asymmetry": 0.0, "isotope": "177Hf", "quadrupole_coupling_size_MHz": 49.9, "highest_NQR_line_MHz": 10.7}, "Al1": {"Vzz_1e21_V_per_m2": 7.76, "asymmetry": 0.0, "Vzz_axis": "along c", "isotope": "27Al", "quadrupole_coupling_size_MHz": 27.5, "highest_NQR_line_MHz": 8.25}, "Al2": {"Vzz_1e21_V_per_m2": -0.27, "asymmetry": 0.0, "Vzz_axis": "along c (towards a neighbouring C)", "isotope": "27Al", "quadrupole_coupling_size_MHz": 0.963, "highest_NQR_line_MHz": 0.289}, "C1": {"Vzz_1e21_V_per_m2": 0.49, "asymmetry": 0.0}, "C2": {"Vzz_1e21_V_per_m2": 1.17, "asymmetry": 0.0}, "C3": {"Vzz_1e21_V_per_m2": 0.0}, "C4": {"Vzz_1e21_V_per_m2": 0.4, "asymmetry": 0.0}}}, "structure": {"cell": {"a": 3.315, "c": 32.724}, "sites": [["Hf", "4e", 0, 0, 0.1195], ["Hf", "4f", "1/3", "2/3", 0.0397], ["Al", "2c", "1/3", "2/3", 0.25], ["Al", "4f", "1/3", "2/3", 0.6884], ["C", "2a", 0, 0, 0], ["C", "2d", "1/3", "2/3", 0.75], ["C", "4f", "1/3", "2/3", 0.167], ["C", "4f", "1/3", "2/3", 0.5825]], "relaxed_in": "r²SCAN", "starting_structure": "a guess, made by putting other elements into another crystal's structure, and relaxing or resizing it with learned potentials"}, "ground_state": {"method": "r²SCAN", "program": "dft", "energy_above_hull_meV_per_atom": 0, "magnetic_order": "none"}, "notes_on_the_results": {"notes": ["By Löwdin's projections, Al1's p orbital along the axis of Vzz holds 0.43 electrons, and the two across it 0.53 each on average; Al2's p orbital along the axis of Vzz holds 0.56 electrons, and the two across it 0.53 each on average. These counts move charge from anions to cations, so they compare only between sites with like neighbours, and to about 0.03 electron. In our tests an imbalance of under 0.2 electron followed the gradient poorly.", "At C3, Vzz is under 0.005 in size, and is counted as zero.", "At Hf1, Hf2, C1, C2 and C4, a coarser mesh of k-points may change the gradient by up to a quarter, or by 0.04 × 10²¹ V/m² where it is small."]}, "run_times": {"this_property": ["r²SCAN single point with electric field gradients, 2 runs (26 atoms): 14 s (294 k-points) and 23 s (512 k-points) on 16 vCPUs (AMD EPYC).", "r²SCAN single point (26 atoms, 450 k-points): 29 s on 16 vCPUs (AMD EPYC).", "Together these used 18 vCPU-minutes."]}}